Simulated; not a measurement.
{"formula": "HfZrCo", "space_group": "Ima2", "property": "Bader charges", "method": {"name": "r²SCAN, with Bader's analysis of the density", "program": "our DFT code", "known_error": "In our tests on over 100 crystals, our DFT code's and VASP's mean charges of an element differed by 0.01 e in the median, and by about 0.3 e at most, in perchlorates, where our DFT code's match a calculation with all the electrons."}, "notes": ["A Bader charge is not an oxidation state: in a salt it's usually smaller, and in an alloy it also counts how the atoms share the space.", "Our own script averages the atoms' charges, and gives any maximum of the density on a bond between two like atoms of a non-metal or metalloid to those atoms.", "Electrons between the atoms, as in an electride, count as an atom's unless the density has a maximum there.", "The values leave out spin–orbit coupling.", "The remaining notes are on the crystal's structure and ground state.", "r²SCAN puts the magnetic metals Cr, Fe and Co too low in energy beside many of their compounds, so one that has been made can seem unstable, most of all where that element is among its competing phases.", "r²SCAN can give a metal moments that are too large, or that the real one lacks, and can choose the wrong order."], "structure": {"cell": {"a": 5.568, "b": 6.287, "c": 6.266}, "sites": [["Hf", "4b", 0.25, 0.1759, 0], ["Zr", "4b", 0.25, 0.6753, 0.1488], ["Co", "4a", 0, 0, 0.3221]], "relaxed_in": "r²SCAN", "starting_structure": "a calculated one from the Open Quantum Materials Database"}, "values": {"mean_charges_e": {"Hf": 0.83, "Zr": 0.99, "Co": -1.82}, "mean_basin_volumes_Å3": {"Hf": 18.3, "Zr": 17.1, "Co": 19.5}}, "ground_state": {"method": "r²SCAN", "program": "our DFT code", "energy_above_hull_meV_per_atom": 90, "magnetic_order": "antiferromagnetic"}, "run_times": {"this_property": ["Our DFT code, r²SCAN single point with Bader charges (12 atoms, 384 k-points, spin-polarised): 1.8 min on 16 vCPUs (AMD EPYC)."]}}